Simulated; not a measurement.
{"formula": "ZrCo4Ga3", "space_group": "R-3m", "property": "magnetic moments under pressure", "method": {"name": "r²SCAN, from cells of slightly less and more volume with the shape and atoms relaxed, at 0 K", "program": "dft", "known_error": "In our tests of r²SCAN on three strongly magnetic metals, the net moment's fall with pressure was within 12% of the measured one in two of them, but three times too small in YFe₂, and in 29 crystals whose d ln m/d ln V was 1 or more, another meta-GGA found no magnetic order in half, and typically differed by a factor of two in the rest."}, "notes": ["The remaining notes are on the crystal's structure and ground state.", "r²SCAN puts the magnetic metals Cr, Fe and Co too low in energy beside many of their compounds, so one that has been made can seem unstable, most of all where that element is among its competing phases.", "r²SCAN can give a metal moments that are too large, or that the real one lacks, and can choose the wrong order."], "caution": "The crystal's structure or ground state is in some doubt; see the notes after the results.", "values": {"log_moment_slope_with_log_volume": 2.33, "hydrostatic_bulk_modulus_GPa": 160}, "structure": {"cell": {"a": 4.169, "c": 20.473}, "sites": [["Zr", "3a", 0, 0, 0], ["Co", "6c", 0, 0, 0.1279], ["Co", "6c", 0, 0, 0.3804], ["Ga", "3b", 0, 0, 0.5], ["Ga", "6c", 0, 0, 0.2497]], "relaxed_in": "r²SCAN", "starting_structure": "a calculated one from the Alexandria database"}, "ground_state": {"method": "r²SCAN", "program": "dft", "energy_above_hull_meV_per_atom": 48, "magnetic_order": "antiferromagnetic"}, "notes_on_the_results": {"notes": ["With 2% less and more volume (steps of 0.02 in ln V), and the shape and atoms relaxed, in the same magnetic order, the pressure changes by +3.35 and −3.03 GPa, which is a bulk modulus of 160 GPa. Each 1% of volume changes a by 0.32% and c by 0.37%.", "The integral of the spin density's size, which is 0.58 μB per atom, changes by −4.60% when squeezed and by +4.71% when stretched, so d ln m/d ln V is 2.33.", "The remaining notes are on the crystal's structure and ground state.", "In its magnetic order, a distortion strains the crystal by up to 2.5% and shifts atoms by up to 0.03 Å, which is averaged out in the structure that is given."]}, "run_times": {"this_property": ["r²SCAN relaxation in a fixed cell, 7 runs (16 atoms, 420 k-points, spin-polarised): from 67 s (3 steps) to 2.2 min (4 steps) on 16 vCPUs (AMD EPYC), summing to 10 min."]}}